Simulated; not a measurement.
{"conductor": "Ir (fcc)", "boundary": "Σ9 (114)[1-10] symmetric tilt boundary", "disorientation_deg": 38.9, "guest": "P", "series": ["The resistance that guests add to the Σ9 (114)[1-10] symmetric tilt boundary of Ir (fcc)", "The resistance that P adds to conductors' grain boundaries"], "method": "Landauer transmission at zero bias between two semi-infinite perfect crystals, from plane-wave PAW DFT in our DFT code, in r²SCAN, PBEsol, LAK (the meta-GGA of Lebeda, Aschebrock and Kümmel) and PBEsol+SOC (with spin–orbit coupling), all on one structure. The junction's potential comes from a slab of 117 atoms, with about 15 Å or more of each crystal, k-points that span 38 Å or more, a Gaussian smearing of 0.1 eV and no search for lower electronic states. Each crystal's potential comes from a bulk run of its own. The plane waves fade out smoothly around 570 eV in r²SCAN, 330 eV in PBEsol, 570 eV in LAK and 330 eV in PBEsol+SOC. The conductance per area, G, is averaged over the electrons' energies at 300 K, with the atoms at rest, and is summed over 492 inequivalent k-points in r²SCAN, which the program refined. With G₁ and G₂ the perfect crystals' ballistic conductances, the specific resistance is 1/G − (1/G₁ + 1/G₂)/2, a formula that takes the arriving electrons' directions to be randomised. 1 fΩ m² is 10⁻¹⁵ Ω m². Those sizes and methods are of the cell with 3.19 guests per nm². The clean boundary has the same cutoffs, in its own repeat.", "structure_found_by": "The clean boundary is flat, ordered and at 0 K. 18,417 trials on interatomic potentials, ranked by the learned potential PET-MAD, proposed its forms. r²SCAN relaxed the best in a periodic bicrystal, whose boundaries are about 12 Å apart, and this is the lowest that ended soundly, or the simplest that ties with it. It was then set between two perfect crystals at r²SCAN's lattice, which were held at the offset of that bicrystal's grains, and r²SCAN relaxed the 23 Å between them again, in a slab with about 7 Å or more of each. At 0.8 guests per nm², a learned potential proposed the guest's sites, r²SCAN relaxed 8 of them, and the lowest sound one was taken. Each denser cell starts from that site in a smaller repeat, with no new search, so it needn't be the lowest form at its coverage, and whether it would form wasn't calculated. Every cell was relaxed as a bicrystal with guests at one of its two boundaries, whose grains could part and slide, and then between perfect crystals as the clean one was. The guests are an ordered array, and not a random one. The dilute guest had no moment over 0.1 μB, so no cell has spin.", "tests": "On 15 ordered grain boundaries in 11 conductors, 25 Å of each crystal in the slab changed the resistance by at most 0.5%. Relaxing a region about 10 Å thicker around each of those boundaries changed its resistance by at most 2%. As a second code, SIESTA with TBtrans repeated 200 of our smaller ordered boundaries in PBEsol, on the same structures and by the same formula. Of those, 95 had a guest, and 183 were drawn at random. It gave no result on 2 more. Our DFT code's whole resistance differed from SIESTA's by a median 1.3%, and by at most 20%. In seven null tests, in which the guest was the host's own atom in a shaken supercell, the resistance came within 1.5% of the clean boundary's, and our margin for a real change is twice that. Without the refined run, what the guests add in the main method moved by a median 0.2% of the clean boundary's resistance, and by at most 3%, in 51 cells of 19 cases. A null test at copper's coherent twin was then 3.6% off, so without that run the margin is 7% at a boundary that reflects under a tenth.", "lab_check": "We found no usable measurement of what a known amount of an impurity adds to a boundary's resistance. On elemental metals' clean boundaries this method missed its lab check, as in earlier studies, since real polycrystals resisted up to several times as much.", "doubts": ["Some of these results are doubtful; see the notes after them."], "the_dilute_site": {"about": "In r²SCAN, PBEsol and RPBE, on r²SCAN's structures, scaled to each method's lattice, at a fixed length and at 0 K. A negative energy favours the boundary over the guest's lowest site in the bulk. In 20 tests, twice the area moved such an energy by about 0.04 eV on average (3 to 6% of the mean size), and by 0.2 eV at most. The lab check above isn't of these energies.", "sort": "in place of Ir", "distance_from_the_boundary's_plane_A": 0.55, "segregation_energy_eV": {"r²SCAN": -2.23, "PBEsol": -2.12, "RPBE": -2.04}}, "by_coverage": [{"guests_per_nm2": 0.8, "guests'_spacing_along_their_rows_and_between_those_A": [10.9, 11.5], "doubts": ["Some of these results are doubtful; see the notes after them."], "results": {"r²SCAN": {"specific_resistance_fOhm_m2": 0.569, "conductance_per_fOhm_m2": 0.9449, "perfect_crystal's_ballistic_conductance_per_fOhm_m2": 2.04, "percent_of_channels_reflected": 53.8, "program's_estimate_of_the_k_sum's_error_in_the_conductance_percent": 0.8}, "PBEsol": {"specific_resistance_fOhm_m2": 0.561, "conductance_per_fOhm_m2": 0.9562, "perfect_crystal's_ballistic_conductance_per_fOhm_m2": 2.06, "percent_of_channels_reflected": 53.6, "program's_estimate_of_the_k_sum's_error_in_the_conductance_percent": 0.8}, "LAK": {"specific_resistance_fOhm_m2": 0.591, "conductance_per_fOhm_m2": 0.9193, "perfect_crystal's_ballistic_conductance_per_fOhm_m2": 2.01, "percent_of_channels_reflected": 54.3, "program's_estimate_of_the_k_sum's_error_in_the_conductance_percent": 0.8}, "PBEsol+SOC": {"specific_resistance_fOhm_m2": 0.597, "conductance_per_fOhm_m2": 0.9001, "perfect_crystal's_ballistic_conductance_per_fOhm_m2": 1.94, "percent_of_channels_reflected": 53.7, "program's_estimate_of_the_k_sum's_error_in_the_conductance_percent": 0.8}}, "clean_boundary's_specific_resistance_fOhm_m2": {"r²SCAN": 0.55, "PBEsol": 0.543, "LAK": 0.57, "PBEsol+SOC": 0.584}, "added_resistance_fOhm_m2": {"r²SCAN": 0.019, "PBEsol": 0.018, "LAK": 0.021, "PBEsol+SOC": 0.012}, "added_as_percent_of_the_clean": {"r²SCAN": 3, "PBEsol": 3, "LAK": 4, "PBEsol+SOC": 2}, "agreement": "The change is within our margin of 3% in some of the methods.", "in_r²SCAN": {"guest's_neighbours_within_1.25_times_its_shortest_bonds_A": {"Ir": [2.31, 2.31, 2.35, 2.35, 2.36, 2.36]}, "widening_over_the_clean_boundary_A": -0.01, "grains'_slide_from_the_start_A": 0.07, "largest_change_in_a_distance_under_3.5_A_from_the_start_A": 0.05, "guest's_Bader_charge_e": 0.31}, "notes_on_the_results": {"doubts": ["In r²SCAN and PBEsol and LAK and PBEsol+SOC this cell or the clean one lacks the second, refined self-consistent run, so their difference is less sure."]}}, {"guests_per_nm2": 3.19, "guests'_spacing_along_their_rows_and_between_those_A": [2.7, 11.5], "doubts": ["Some of these results are doubtful; see the notes after them."], "results": {"r²SCAN": {"specific_resistance_fOhm_m2": 0.732, "conductance_per_fOhm_m2": 0.82, "perfect_crystal's_ballistic_conductance_per_fOhm_m2": 2.05, "percent_of_channels_reflected": 60.0, "program's_estimate_of_the_k_sum's_error_in_the_conductance_percent": 0.7}, "PBEsol": {"specific_resistance_fOhm_m2": 0.716, "conductance_per_fOhm_m2": 0.8333, "perfect_crystal's_ballistic_conductance_per_fOhm_m2": 2.07, "percent_of_channels_reflected": 59.7, "program's_estimate_of_the_k_sum's_error_in_the_conductance_percent": 0.7}, "LAK": {"specific_resistance_fOhm_m2": 0.767, "conductance_per_fOhm_m2": 0.7929, "perfect_crystal's_ballistic_conductance_per_fOhm_m2": 2.02, "percent_of_channels_reflected": 60.8, "program's_estimate_of_the_k_sum's_error_in_the_conductance_percent": 0.7}, "PBEsol+SOC": {"specific_resistance_fOhm_m2": 0.755, "conductance_per_fOhm_m2": 0.7888, "perfect_crystal's_ballistic_conductance_per_fOhm_m2": 1.95, "percent_of_channels_reflected": 59.5, "program's_estimate_of_the_k_sum's_error_in_the_conductance_percent": 0.8}}, "clean_boundary's_specific_resistance_fOhm_m2": {"r²SCAN": 0.55, "PBEsol": 0.543, "LAK": 0.57, "PBEsol+SOC": 0.584}, "added_resistance_fOhm_m2": {"r²SCAN": 0.182, "PBEsol": 0.173, "LAK": 0.197, "PBEsol+SOC": 0.17}, "added_as_percent_of_the_clean": {"r²SCAN": 33, "PBEsol": 32, "LAK": 35, "PBEsol+SOC": 29}, "agreement": "All 4 methods with a value have it raise the resistance, by 29% to 35%.", "in_r²SCAN": {"guest's_neighbours_within_1.25_times_its_shortest_bonds_A": {"Ir": [2.33, 2.33, 2.34, 2.34, 2.38, 2.38], "P": [2.72, 2.72]}, "widening_over_the_clean_boundary_A": -0.15, "grains'_slide_from_the_start_A": 0.09, "largest_change_in_a_distance_under_3.5_A_from_the_start_A": 0.53, "guest's_Bader_charge_e": 0.35}, "notes_on_the_results": {"doubts": ["In r²SCAN and PBEsol and LAK and PBEsol+SOC this cell or the clean one lacks the second, refined self-consistent run, so their difference is less sure."]}}], "the_boundary": {"about": "In r²SCAN, for the clean boundary in the periodic bicrystal. A bond joins atoms within 3.28 Å. An atom is disturbed if its neighbours lie, as a root mean square, over a tenth of the shortest bond from their places in either grain.", "lattice_constants_A": [3.845, 3.845, 3.845], "energy_J_m2": 1.63, "excess_volume_A3_per_A2": 0.31, "repeat's_area_A2": 31.4, "the_boundary's_plane_is": "no mirror or glide plane", "disturbed_atoms_per_nm2": 38.3, "net_bonds_missing_per_nm2": 19.1, "shortest_distances_A": {"bicrystal": {"Ir–Ir": 2.56}, "bulk": {"Ir–Ir": 2.72}}}, "structure_at_3.19_guests_per_nm2": {"guest's_place_among_the_atoms_between_counted_from_0": 24, "repeat_in_the_plane_A": [[2.7188, 0.0, 0.0], [0.0, 11.5349, 0.0]], "lower_crystal": {"fills_the_heights_below_A": 0.011, "vectors_A": [[-2.7188, 0.0, 0.0], [0.0, -11.5349, 0.0], [1.3594, -4.4858, 0.4531]], "atoms_A": [["Ir", 2.04, 1.318, 5.675]]}, "atoms_between_A": [["Ir", 2.04, 9.011, 0.244], ["Ir", 0.681, 4.523, 0.688], ["Ir", 2.041, 0.033, 1.152], ["Ir", 0.681, 7.088, 1.595], ["Ir", 2.041, 2.598, 2.046], ["Ir", 0.681, 9.653, 2.521], ["Ir", 2.041, 5.159, 2.946], ["Ir", 0.681, 0.685, 3.425], ["Ir", 2.041, 7.728, 3.865], ["Ir", 0.682, 3.239, 4.302], ["Ir", 2.041, 10.296, 4.781], ["Ir", 0.682, 5.794, 5.196], ["Ir", 2.041, 1.314, 5.709], ["Ir", 0.682, 8.373, 6.132], ["Ir", 2.042, 3.849, 6.575], ["Ir", 0.682, 10.929, 7.044], ["Ir", 2.042, 6.442, 7.442], ["Ir", 0.682, 1.942, 7.955], ["Ir", 2.042, 9.036, 8.405], ["Ir", 0.682, 4.533, 8.738], ["Ir", 2.043, -0.013, 9.449], ["Ir", 0.682, 7.098, 9.638], ["Ir", 2.042, 2.837, 10.466], ["Ir", 0.682, 9.399, 10.818], ["P", 0.683, 1.04, 11.096], ["Ir", 0.683, 5.08, 11.227], ["Ir", 2.042, 7.261, 11.996], ["Ir", 2.041, 11.198, 12.387], ["Ir", 2.042, 4.042, 13.119], ["Ir", 0.682, 8.914, 13.585], ["Ir", 2.04, 1.682, 14.132], ["Ir", 0.682, 6.177, 14.323], ["Ir", 2.041, 10.716, 14.985], ["Ir", 0.682, 3.621, 15.375], ["Ir", 2.041, 8.074, 15.756], ["Ir", 0.681, 1.077, 16.328], ["Ir", 2.041, 5.552, 16.679], ["Ir", 0.681, 10.01, 17.179], ["Ir", 2.041, 3.003, 17.668], ["Ir", 0.681, 7.474, 18.05], ["Ir", 2.041, 0.42, 18.544], ["Ir", 0.681, 4.93, 18.965], ["Ir", 2.041, 9.389, 19.436], ["Ir", 0.681, 2.345, 19.908], ["Ir", 2.04, 6.837, 20.337], ["Ir", 0.681, 11.309, 20.81], ["Ir", 2.04, 4.275, 21.245], ["Ir", 0.681, 8.752, 21.707], ["Ir", 2.04, 1.702, 22.157], ["Ir", 0.681, 6.191, 22.604], ["Ir", 2.04, 10.672, 23.07]], "upper_crystal": {"fills_the_heights_above_A": 23.292, "vectors_A": [[2.7188, 0.0, 0.0], [0.0, 11.5349, 0.0], [-1.3594, 4.4858, 0.4531]], "atoms_A": [["Ir", 0.68, 10.033, 17.174]]}}, "notes_on_the_results": {"doubts": ["Few or none of the search's random starts led straight to this form, so a lower one may well exist."]}, "run_times": ["r²SCAN relaxation between two leads, in our DFT code (81 atoms): 20 s on one H200.", "r²SCAN relaxation of a bicrystal and its third vector, in our DFT code, 2 runs (200 atoms): 287 to 672 s each on 32 vCPUs (AMD EPYC, Intel Xeon).", "r²SCAN relaxation between two leads, in our DFT code, in which at least one calculation stopped for want of memory: 1,774 s on 32 vCPUs (Intel Xeon).", "r²SCAN relaxation between two leads, in our DFT code (324 atoms): 82 s on one H100.", "r²SCAN transmission in our DFT code (468 atoms): 4,139 s on one H100.", "PBEsol transmission in our DFT code (468 atoms): 1,129 s on one H100.", "LAK transmission in our DFT code (468 atoms): 3,782 s on one H100.", "transmission in our DFT code, with no result as it ran out of memory: 448 s on one H100.", "PBEsol+SOC transmission in our DFT code, in which at least one calculation stopped for want of memory: 2 s on 32 vCPUs (AMD EPYC 9755).", "PBEsol+SOC transmission in our DFT code, 3 runs (117 to 468 atoms): 280 to 15,528 s each on one H100.", "r²SCAN transmission in our DFT code, 2 runs (117 atoms): 1,200 to 1,799 s each on 32 vCPUs (Intel Xeon).", "PBEsol transmission in our DFT code, 2 runs (117 atoms): 1,636 to 1,664 s each on 32 vCPUs (Intel Xeon).", "LAK transmission in our DFT code, 2 runs (117 atoms): 1,402 to 1,965 s each on 32 vCPUs (AMD EPYC 9755, Intel Xeon).", "r²SCAN relaxation of a bicrystal and its third vector, in our DFT code, 2 runs (50 atoms): 144 to 148 s each on 16 vCPUs (AMD EPYC, Intel Xeon).", "r²SCAN relaxation between two leads, in our DFT code (81 atoms): 218 s on 32 vCPUs (AMD EPYC)."]}